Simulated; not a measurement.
{"formula": "KBaPSe4", "space_group": "Pnma", "property": "orbital make-up of the electronic states", "method": {"name": "r²SCAN+rVV10, with Löwdin's projections of the states", "program": "our DFT code", "known_error": "In our tests on 61 crystals, our DFT code and VASP agreed within 0.05 eV on a centre and 1 point on a share nine times in ten, but another choice of orbitals often changes a share by 10 to 60% of itself, and typically moves a centre by 0.1 eV, or by 0.3 for an early metal's d and 0.7 for a metal's p."}, "notes": ["Our DFT code projects the states on free atoms' orbitals, made orthogonal by Löwdin's method, and our own script averages over energy, so counts and shares are approximate.", "A shell's centre is the mean energy of the middle 80% of its filled states, over all its element's atoms, and its marks are the means around their 10% and 90% points. Its count includes its share of the bonds, so a formally empty shell has one too.", "Energies are from the valence-band top, and states are counted down to −17 eV. A shell may have gaps between its marks, so its centre is a mean and needn't be a level. Weight in a distant band can pull a mark far out, and the centre too.", "The shares of the highest filled and the lowest empty state are means over any states that are degenerate with them. Those within 0.3 eV can differ, since a flatter band nearby can outweigh that state.", "The empty d shell of Ba is projected on for the shares, and not for the counts.", "The d shell of Ba is wide enough to take in part of the neighbours' states, so its weight in the filled states can be too high.", "These states are calculated without spin–orbit coupling, which would split Ba 5p and Se 4p.", "The remaining notes are on the crystal's structure and ground state.", "The gap in r²SCAN+rVV10 is typically 20 to 30% too narrow, by our tests."], "caution": "Some of these results are doubtful; see the notes after them.", "values": {"filled_shells": {"K 3p": {"electrons_per_atom": 6.0, "centre_eV": -13.74, "lower_mark_eV": -13.8, "upper_mark_eV": -13.6}, "Ba 5p": {"electrons_per_atom": 6.0, "centre_eV": -12.49, "lower_mark_eV": -13.2, "upper_mark_eV": -12.0}, "P 3p": {"electrons_per_atom": 3.0, "centre_eV": null, "lower_mark_eV": null, "upper_mark_eV": -4.4}, "Se 4p": {"electrons_per_atom": 4.8, "centre_eV": -2.05, "lower_mark_eV": -5.4, "upper_mark_eV": -0.6}}, "shares_within_0.3_eV_of_the_valence_band_top_percent": {"Se 4p": 96, "Ba 5d": 2, "the rest": 2}, "shares_within_0.3_eV_of_the_conduction_band_bottom_percent": {"Se 4p": 51, "Ba 5d": 5, "P 3p": 1, "the rest": 43}, "shares_of_the_highest_filled_state_percent": {"Se 4p": 97, "Ba 5d": 2, "the rest": 1}, "shares_of_the_lowest_empty_state_percent": {"Se 4p": 49, "Ba 5d": 5, "the rest": 45}}, "structure": {"cell": {"a": 12.119, "b": 6.987, "c": 10.219}, "sites": [["K", "4c", 0.1211, 0.25, 0.1683], ["Ba", "4c", 0.1448, 0.25, 0.6156], ["P", "4c", 0.3206, 0.25, 0.897], ["Se", "4c", 0.4202, 0.25, 0.0788], ["Se", "4c", 0.4189, 0.25, 0.7154], ["Se", "8d", 0.2142, 0.5043, 0.893]], "relaxed_in": "r²SCAN+rVV10", "starting_structure": "a measured one from the Crystallography Open Database"}, "ground_state": {"method": "r²SCAN+rVV10", "program": "our DFT code", "energy_above_hull_meV_per_atom": 0, "magnetic_order": "none"}, "notes_on_the_results": {"notes": ["Part of P 3p lies far down, among the s bands, which pull its lower mark down to −13.0 eV, and can pull its centre too, which comes out at −6.71 eV, so neither is given as a value.", "The highest energy at which K 3p holds most of the states is −13.65 eV, and the next band begins 0.25 eV above that. The highest energy at which Ba 5p holds most of the states is −11.85 eV, and the next band begins 2.90 eV above that.", "The rest of the states lies in shells that aren't named, such as most elements' outer s, or in no orbital, as between the atoms. At the conduction-band bottom it is so large that the named shells are a poor description. Most metals' empty p shells aren't projected on, so their neighbours' counts and shares take in part of that weight."]}, "run_times": {"this_property": ["Our DFT code, r²SCAN+rVV10 single point with density of states, 2 runs (28 atoms, 36 k-points, 240-point k-mesh for the density of states): 2.4 to 3.4 min each on 16 vCPUs.", "Of these, the runs added for the analysis of the shells (methods run: r²SCAN+rVV10) used 38 vCPU-minutes.", "Of these, the runs added for the analysis of the band edges (methods run: r²SCAN+rVV10) used 54 vCPU-minutes.", "A calculation may also rest on runs that weren't added for it."]}}